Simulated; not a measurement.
{"formula": "AgTi4(PO4)6", "space_group": "P-1", "property": "electric field gradients and quadrupole couplings", "method": {"name": "r²SCAN", "program": "dft", "known_error": "In our tests on 74 crystals, none a known magnet or with a U, 83 quadrupole couplings lay typically 10% from the measured ones, but small ones can be far off, and in four salts with nearly degenerate d orbitals Fe's Mössbauer splittings were mostly 1.6 to 3 times too large."}, "notes": ["The gradients are for atoms at rest. Vzz is the tensor's principal value of largest size. A coupling is the size of eQVzz/h, for the isotope's tabulated quadrupole moment Q (Stone, IAEA, INDC(NDS)-0833, 2021). A site's number counts its element's sites in the structure's order.", "The gradients are those of the magnetic state, whose order, uneven filling of the orbitals or slight distortion can give a site a gradient or an asymmetry that the structure's symmetry forbids. Where it makes a site's atoms differ, the largest is given. An NQR line leaves out the hyperfine field of that order, which would split it.", "The remaining notes are on the crystal's structure and ground state.", "r²SCAN can choose the wrong magnetic order, or give one to a crystal that really has none."], "caution": "Some of these results are doubtful; see the notes after them.", "values": {"sites": {"Ag": {"Vzz_1e21_V_per_m2": -15.0, "asymmetry": 0.68}, "Ti1": {"Vzz_1e21_V_per_m2": 1.68, "asymmetry": 0.92, "Vzz_axis": "at 68° to its shortest bond (to O)", "isotope": "49Ti", "quadrupole_coupling_size_MHz": 10.0, "highest_NQR_line_MHz": 1.96}, "Ti2": {"Vzz_1e21_V_per_m2": -2.23, "asymmetry": 0.12, "Vzz_axis": "towards a neighbouring O", "isotope": "49Ti", "quadrupole_coupling_size_MHz": 13.3, "highest_NQR_line_MHz": 2.85}, "P1": {"Vzz_1e21_V_per_m2": 1.36, "asymmetry": 0.64}, "P2": {"Vzz_1e21_V_per_m2": -1.64, "asymmetry": 0.9}, "P3": {"Vzz_1e21_V_per_m2": -1.17, "asymmetry": 0.58}, "O1": {"Vzz_1e21_V_per_m2": -9.49, "asymmetry": 0.86, "isotope": "17O", "quadrupole_coupling_size_MHz": 5.87, "highest_NQR_line_MHz": 1.59}, "O2": {"Vzz_1e21_V_per_m2": 9.34, "asymmetry": 0.09, "isotope": "17O", "quadrupole_coupling_size_MHz": 5.78, "highest_NQR_line_MHz": 1.73}, "O3": {"Vzz_1e21_V_per_m2": 9.17, "asymmetry": 0.31, "isotope": "17O", "quadrupole_coupling_size_MHz": 5.68, "highest_NQR_line_MHz": 1.67}, "O4": {"Vzz_1e21_V_per_m2": 9.59, "asymmetry": 0.22, "isotope": "17O", "quadrupole_coupling_size_MHz": 5.93, "highest_NQR_line_MHz": 1.76}, "O5": {"Vzz_1e21_V_per_m2": 9.27, "asymmetry": 0.15, "isotope": "17O", "quadrupole_coupling_size_MHz": 5.74, "highest_NQR_line_MHz": 1.71}, "O6": {"Vzz_1e21_V_per_m2": 9.33, "asymmetry": 0.15, "isotope": "17O", "quadrupole_coupling_size_MHz": 5.77, "highest_NQR_line_MHz": 1.72}, "O7": {"Vzz_1e21_V_per_m2": 9.23, "asymmetry": 0.08, "isotope": "17O", "quadrupole_coupling_size_MHz": 5.71, "highest_NQR_line_MHz": 1.71}, "O8": {"Vzz_1e21_V_per_m2": 8.84, "asymmetry": 0.97, "isotope": "17O", "quadrupole_coupling_size_MHz": 5.47, "highest_NQR_line_MHz": 1.45}, "O9": {"Vzz_1e21_V_per_m2": 9.73, "asymmetry": 0.12, "isotope": "17O", "quadrupole_coupling_size_MHz": 6.02, "highest_NQR_line_MHz": 1.8}, "O10": {"Vzz_1e21_V_per_m2": 9.32, "asymmetry": 0.08, "isotope": "17O", "quadrupole_coupling_size_MHz": 5.77, "highest_NQR_line_MHz": 1.73}, "O11": {"Vzz_1e21_V_per_m2": 9.23, "asymmetry": 0.15, "isotope": "17O", "quadrupole_coupling_size_MHz": 5.71, "highest_NQR_line_MHz": 1.71}, "O12": {"Vzz_1e21_V_per_m2": 9.39, "asymmetry": 0.06, "isotope": "17O", "quadrupole_coupling_size_MHz": 5.81, "highest_NQR_line_MHz": 1.74}}}, "structure": {"cell": {"a": 8.446, "b": 8.483, "c": 8.655, "alpha": 89.54, "beta": 61.2, "gamma": 60.25}, "sites": [["Ag", "1a", 0, 0, 0], ["Ti", "2i", 0.2789, 0.3641, 0.0812], ["Ti", "2i", 0.2954, 0.8526, 0.5582], ["P", "2i", 0.2189, 0.5341, 0.7525], ["P", "2i", 0.2191, 0.7535, 0.2336], ["P", "2i", 0.4932, 0.969, 0.7554], ["O", "2i", 0.0108, 0.914, 0.2444], ["O", "2i", 0.0247, 0.5317, 0.7894], ["O", "2i", 0.1827, 0.7237, 0.721], ["O", "2i", 0.2074, 0.8168, 0.4069], ["O", "2i", 0.2242, 0.5715, 0.2345], ["O", "2i", 0.2499, 0.5148, 0.9122], ["O", "2i", 0.3359, 0.1962, 0.2228], ["O", "2i", 0.3428, 0.9156, 0.7528], ["O", "2i", 0.3469, 0.1541, 0.9102], ["O", "2i", 0.3792, 0.0079, 0.4326], ["O", "2i", 0.4108, 0.7325, 0.0594], ["O", "2i", 0.4244, 0.3687, 0.576]], "relaxed_in": "r²SCAN", "starting_structure": "a guess, made by putting other elements into another crystal's structure, and relaxing or resizing it with learned potentials"}, "ground_state": {"method": "r²SCAN", "program": "dft", "energy_above_hull_meV_per_atom": 12, "magnetic_order": "ferromagnetic", "kind_of_order_is_decided_in_this_method": false}, "notes_on_the_results": {"notes": ["Where the asymmetry is near 1, Vzz's sign and axis say little.", "The remaining notes are on the crystal's structure and ground state.", "The crystal's relaxation began in space group R-3 with 35 atoms in the primitive cell, and didn't keep that symmetry.", "Without a U, the gap in r²SCAN of a compound with moments on an open d shell can be several times too narrow."]}, "run_times": {"this_property": ["r²SCAN single point with electric field gradients (35 atoms, 108 k-points, spin-polarised): 68 s on 16 vCPUs (AMD EPYC)."]}}